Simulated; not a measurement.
{"formula": "In2MoO4(TeO3)2", "space_group": "P2_1/c", "property": "point defect", "of": {"defect": "O vacancy", "site": ["O", "4e", 0.393, 0.5825, 0.9989]}, "method": {"name": "HSE06 supercell at one k-point, with the atoms held where r²SCAN+rVV10 left them after a search in PBEsol, and corrected for its size", "program": "VASP 6.6.1, with our DFT code for the band gap and the permittivities, and pydefect 0.10.1 for the correction", "known_error": "Seven anion vacancies' levels were 0.5 eV from measured ones on average."}, "notes": ["VASP then ran HSE06 on three of the defect's structures and on the perfect cell, with the atoms held. Those are the states that were stable in r²SCAN or might become so, and the hybrid hasn't tested any other charge. The valence-band top is the perfect cell's highest level, moved by r²SCAN's step from its k-point to the true top, and the gap of 3.9 eV is HSE06's by our DFT code. These values leave out spin–orbit coupling, which hardly changes the ground state's gap.", "Only the nearest neighbours are listed, so longer bonds may be left out.", "In such a compound of Mo, HSE06's gap may be too wide as well as too narrow, and the levels' depths err with it.", "The remaining notes are on the crystal's structure and ground state.", "In a wide-gap oxide of Ti, V, Nb, Ta, Mo or W, the gap in r²SCAN+rVV10 is typically 0 to 15% below the measured edge of absorption, by our tests."], "caution": "Some of these results are doubtful; see the notes after them.", "values": {"host_band_gap_eV": 3.92, "stable_charges": [2, 1, 0], "further_charges_may_be_stable": true, "transition_levels": [{"charges": "+2/+1", "above_valence_band_eV": 2.08, "below_conduction_band_eV": 1.84}, {"charges": "+1/0", "above_valence_band_eV": null, "below_conduction_band_eV": null}]}, "structure": {"cell": {"a": 11.97, "b": 5.342, "c": 16.881, "beta": 131.83}, "sites": [["In", "4e", 0.0312, 0.2079, 0.1863], ["In", "4e", 0.1811, 0.7408, 0.1252], ["Mo", "4e", 0.3304, 0.7303, 0.3924], ["Te", "4e", 0.1879, 0.1945, 0.4657], ["Te", "4e", 0.3923, 0.2346, 0.7649], ["O", "4e", 0.0163, 0.1044, 0.9153], ["O", "4e", 0.0824, 0.0486, 0.3256], ["O", "4e", 0.1023, 0.5926, 0.9791], ["O", "4e", 0.189, 0.5306, 0.3732], ["O", "4e", 0.2067, 0.0759, 0.7186], ["O", "4e", 0.2549, 0.5686, 0.779], ["O", "4e", 0.2757, 0.0848, 0.134], ["O", "4e", 0.393, 0.5825, 0.9989], ["O", "4e", 0.3973, 0.5571, 0.2021], ["O", "4e", 0.48, 0.5783, 0.418]], "relaxed_in": "r²SCAN+rVV10", "starting_structure": "a measured one from the Crystallography Open Database"}, "ground_state": {"method": "r²SCAN+rVV10", "program": "our DFT code", "energy_above_hull_meV_per_atom": 0, "magnetic_order": "none"}, "notes_on_the_results": {"notes": ["Charges from +2 to 0 were calculated, in a supercell of 120 atoms whose images lie 10.7 Å apart. There, at one mean-value k-point, away from Γ, VASP relaxed seven defect structures with PBEsol, and then, with r²SCAN+rVV10, the best at each charge that the defect held. A relaxation stops, often at its first step in the second functional, once it is predicted to gain under 4 meV more in the first or 8 meV in the second, and that gain is counted. One that runs out of steps may have up to 50 meV left. The size correction (after Kumagai and Oba) uses a static permittivity of 11.9 to 19.5 by axis. Of three sites it is on the one that is lowest at a charge of +2, by 0.08 and 0.37 eV in PBEsol. Its other charges were started only there, and on another site its levels may differ. Of the ten sites that O has, only three were calculated.", "As the Fermi level rises through the gap, the defect's charge goes from +2 to +1, then 0. (+2/+1) lies 2.08 eV above the valence-band top and 1.84 eV below the conduction-band bottom. (+1/0) isn't settled: at a charge of 0, a further electron may well be held like the one before it, but this method can't show by how much. It isn't known whether the defect can turn negative.", "Counting from the valence-band top, the study from r²SCAN+rVV10's energies, in the same gap, has (+2/+1) at 1.95 eV; (+1/0) not settled.", "At a charge of +2, its nearest Mo (at first 1.73 Å away) moves about 0.65 Å outwards. At a charge of +1, with one unpaired electron and 79% of the atoms' spin on two Mo, one O atom nearby moves 1.3 Å, to lie between two empty sites, and then has 2 Mo at 1.89 Å.", "At a charge of +1, HSE06 leaves a force of 1.3 eV/Å, net of any in the perfect cell, on an atom, so that state might gain up to some tenths of an eV by relaxing.", "These further numbers aren't settled. By HSE06's own states, at +2, +1 and 0, (+1/0) lies 0.13 eV inside the conduction band."]}, "run_times": {"this_property": ["Our DFT code, r²SCAN single point, 2 runs (60 atoms): 42 s (60 k-points) and 2.1 min (12 k-points) on 16 vCPUs (Intel Xeon).", "Our DFT code, r²SCAN single point with band energies, 4 runs (60 atoms): from 67 s (12 k-points, bands at 37 k-points) to 91 s (12 k-points, bands at 20 k-points) on 16 vCPUs (Intel Xeon), summing to 5.1 min.", "Our DFT code, HSE06 single point with band energies (60 atoms, 8 k-points, bands at 1 k-point): 3.9 min on 32 vCPUs (Intel Xeon).", "Our DFT code, r²SCAN DFPT Γ-point phonons, permittivity and Born charges with their ground state (60 atoms, 12 k-points, 144-point k-mesh for the field's response in a reduced basis): 2.1 h on 32 vCPUs (Intel Xeon).", "pydefect, finite-size charge corrections, 10 runs: 2 to 4 s each on 4 vCPUs, summing to 29 s.", "Its runs, timed or not, include those on the perfect crystal, and the semilocal search for the defect's structures."]}}